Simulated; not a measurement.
{"formula": "Cu3O2(SO4)", "space_group": "P2_1", "property": "band gap", "method": {"name": "HSE06, without phonons or spin–orbit coupling", "program": "dft", "known_error": "In our tests on nine magnetic oxides of copper, HSE06's gap was always wider than the measured one, by 1.4 eV on average."}, "notes": ["Whether the gap is direct is judged in the zone of the magnetic cell, which is twice as large as the crystal's primitive cell and folds its bands.", "The remaining notes are on the crystal's structure and ground state.", "r²SCAN can choose the wrong magnetic order, or give one to a crystal that really has none."], "values": {"band_gap_eV": 2.5, "gap_type": "indirect", "least_direct_gap_eV": 2.7, "sizes_of_the_largest_moments_within_atomic_spheres_μB": {"Cu": 0.71}}, "structure": {"cell": {"a": 6.176, "b": 5.161, "c": 7.15, "beta": 102.73}, "sites": [["Cu", "2a", 0.0425, 0, 0.4723], ["Cu", "2a", 0.1268, 0.0417, 0.8582], ["Cu", "2a", 0.3957, 0.5158, 0.7005], ["S", "2a", 0.3438, 0.4863, 0.1595], ["O", "2a", 0.1238, 0.3936, 0.037], ["O", "2a", 0.1394, 0.7564, 0.6774], ["O", "2a", 0.1775, 0.2576, 0.6535], ["O", "2a", 0.3141, 0.7451, 0.2386], ["O", "2a", 0.4082, 0.3002, 0.3216], ["O", "2a", 0.4954, 0.9884, 0.9627]], "relaxed_in": "r²SCAN", "starting_structure": "a calculated one from the Alexandria database"}, "ground_state": {"method": "r²SCAN", "program": "dft", "energy_above_hull_meV_per_atom": 79, "band_gap_eV": 0.56, "magnetic_order": "antiferromagnetic"}, "notes_on_the_results": {"notes": ["The remaining notes are on the crystal's structure and ground state.", "The crystal's relaxation began in space group Cmc2_1 with 20 atoms in the primitive cell, and didn't keep that symmetry."]}, "run_times": {"this_property": ["HSE06 single point with band energies (40 atoms, 18 k-points, bands at 9 k-points, spin-polarised): 1.7 min on 32 vCPUs (AMD EPYC)."]}}